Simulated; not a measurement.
{"formula": "YMg2Cu2", "space_group": "I4/mmm", "property": "Bader charges", "method": {"name": "r²SCAN, with Bader's analysis of the density", "program": "our DFT code", "known_error": "In our tests on over 100 crystals, our DFT code's and VASP's mean charges of an element differed by 0.01 e in the median, and by about 0.3 e at most, in perchlorates, where our DFT code's match a calculation with all the electrons."}, "notes": ["A Bader charge is not an oxidation state: in a salt it's usually smaller, and in an alloy it also counts how the atoms share the space.", "Our own script averages the atoms' charges, and gives any maximum of the density on a bond between two like atoms of a non-metal or metalloid to those atoms.", "Electrons between the atoms, as in an electride, count as an atom's unless the density has a maximum there."], "values": {"mean_charges_e": {"Y": 1.68, "Mg": 1.35, "Cu": -2.19}, "mean_basin_volumes_Å3": {"Y": 17.6, "Mg": 7.9, "Cu": 32.0}}, "structure": {"cell": {"a": 4.054, "c": 11.839}, "sites": [["Y", "2a", 0, 0, 0], ["Mg", "4d", 0, 0.5, 0.25], ["Cu", "4e", 0, 0, 0.4001]], "relaxed_in": "r²SCAN", "starting_structure": "a calculated one from the Open Quantum Materials Database"}, "ground_state": {"method": "r²SCAN", "program": "our DFT code", "energy_above_hull_meV_per_atom": 54, "magnetic_order": "none"}, "run_times": {"this_property": ["Our DFT code, r²SCAN single point with Bader charges (5 atoms, 864 k-points): 13 s on 4 vCPUs (AMD EPYC)."]}}